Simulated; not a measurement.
{"subject": "Segregation of C as an interstitial to the coincidence interface of Al-terminated θ-CuAl2(001) with Ti(0001)", "series": ["Guests as interstitials at the coincidence interface of Al-terminated θ-CuAl2(001) with Ti(0001), in which the guest changes", "C as an interstitial at the interfaces of CuAl2 (θ phase), in which the other material or the faces that meet changes"], "method": "Plane-wave PAW r²SCAN, at a cutoff of 450 eV, with no spin–orbit coupling, zero-point energy or entropy. The periodic cell has 150 sites and one guest for every 1.08 nm² of the interface, 8.5 Å from its images. Its size is fixed, and its second interface, whose atoms are held, is 12.4 Å away across the CuAl2. The learned potential PET-MAD proposed forms at the interface from 66 starts. r²SCAN relaxed 6 of those forms, mostly the likeliest to be lowest. The perfect crystal, in a cell of 96 sites, was searched likewise. Throughout, the perfect crystal included, the guest is an added atom. It may prefer another sort of site, which isn't compared here. A guest beside a vacancy wasn't tried, and a large one may lie lower there. Nor was it tried on the sites of the Ti or inside that, where it may lie lower. Relaxations ran to 0.015 eV/Å, looser than the program's default, on 4 k-points with a Gaussian smearing of 0.25 eV. Each energy is a single point on 26 k-points, at a smearing of 0.15 eV, with a search for lower electronic states, extrapolated to no smearing. In those the program solves a few k-points and interpolates to the rest, which isn't its default, and the search's trials take a coarser mesh. The other cells' meshes are about as dense. The other methods are such single points on r²SCAN's lowest structures, scaled to their own volume of CuAl2: PBEsol (390 eV, lengths × 1.0011) and RPBE (390 eV, lengths × 1.0199). Neighbours are an element's atoms up to 1.25 times as far as its nearest. A Bader charge is left out where the program warned that the basins are ill-defined. A segregation energy is a form's energy less that of the guest's lowest form in the perfect crystal, so a negative one means that the interface binds it. Whether the guest would dissolve or precipitate isn't tested.", "known_errors": "In our tests on 6 cases at interfaces, twice the area moved the lowest segregation energy by 0.04 eV on average (8% of the mean size, and at most 0.11 eV), and the change in the work of separation by 0.07 eV on average (8% of the mean size, and at most 0.18 eV). Harder searches on other potentials found a form over 0.05 eV lower, in the bulk or at the interface, in none of 20 random cases, and on the faces in 4 of 20. None of those tests had a compound wire or SiO2. An added guest in a conducting compound has many forms. ", "lab_check": "Too few measurements could be compared to pass or fail our segregation energies at interfaces. Against the only one, a loosely measured enthalpy at Al's interface with Al₂O₃, r²SCAN bound the guest too weakly, by 57% of the measured size.", "clean_interface": {"method": "r²SCAN", "surface_cells_of_wire_and_partner": [3, 15], "angle_between_their_shortest_lattice_vectors_deg": 15.0, "wire_strain_percent": 0, "partner_principal_strains_percent": [0.1, -3.6], "wire_thickness_A": 12.4, "partner_thickness_A": 9.3, "wire_atoms_in_a_full_layer": 18, "wire_atoms_added_at_the_interface": 0, "wires_outer_layers": [{"atoms": 18, "spacing_from_the_partners_first_layer_A": 2.48}], "pairs_across_the_interface": {"Al-Ti": {"shortest_A": 2.63, "within_3.37_A": {"pairs_per_nm2": 43.5, "mean_A": 2.87}}, "Cu-Ti": {"shortest_A": 2.8, "within_3.5_A": {"pairs_per_nm2": 5.6, "mean_A": 2.9}}}, "work_of_separation_J_m2": 3.29, "parted_face": "The faces keep the interface's own arrangement or number of atoms, so they aren't both perfect.", "work_of_adhesion_against_a_perfect_face_J_m2": 3.26, "work_of_parting_one_layer_within_the_wire_J_m2": 2.17, "partner": "Every layer of it has distorted, by 0.51 to 0.76 Å.", "doubts": ["Some of these results are doubtful; see the notes after them."], "found_by": "learned potentials' searches over translations and the number of the wire's formula units, with the lowest forms relaxed in r²SCAN. The orientation and termination were chosen, and the interface was kept sharp.", "notes_on_the_results": {"doubts": ["It has an electronic state 0.10 eV a cell below the one in which it was relaxed."]}}, "doubts": ["Some of these results are doubtful; see the notes after them."], "in_the_perfect_crystal": [{"form": "interstitial", "r²SCAN": {"nearest_site_of_the_clean_cell_A": 1.79, "guest_to_neighbours_A": {"Al": [1.95, 1.95, 1.96, 1.96]}, "guest_Voronoi_volume_A3": 10.8, "largest_move_of_the_host_A": 0.16, "guest_Bader_charge_e": -2.75}}], "at_the_interface": [{"form": "interstitial, 0.9 Å from the plane, towards the Ti", "such_places_per_nm2": 0.93, "r²SCAN": {"nearest_site_of_the_clean_cell_A": 1.89, "guest_to_neighbours_A": {"Al": [2.03], "Ti": [2.05, 2.08, 2.11, 2.11, 2.16]}, "guest_Voronoi_volume_A3": 9.4, "largest_move_of_the_host_A": 0.19, "segregation_energy_eV": -2.43}}, {"form": "interstitial, 1.0 Å from the plane, towards the Ti", "such_places_per_nm2": 0.93, "r²SCAN": {"nearest_site_of_the_clean_cell_A": 1.31, "guest_to_neighbours_A": {"Al": [2.03], "Ti": [2.13, 2.14, 2.22, 2.34, 2.35, 2.37]}, "guest_Voronoi_volume_A3": 10.0, "largest_move_of_the_host_A": 0.95, "segregation_energy_eV": -2.31}}, {"form": "interstitial, 1.0 Å from the plane, towards the Ti", "such_places_per_nm2": 0.93, "r²SCAN": {"nearest_site_of_the_clean_cell_A": 1.4, "guest_to_neighbours_A": {"Ti": [2.03, 2.09, 2.11, 2.12, 2.17], "Al": [2.14]}, "guest_Voronoi_volume_A3": 9.8, "largest_move_of_the_host_A": 0.76, "segregation_energy_eV": -2.06}}, {"form": "interstitial, 1.1 Å from the plane, towards the Ti", "such_places_per_nm2": 0.93, "r²SCAN": {"nearest_site_of_the_clean_cell_A": 1.78, "guest_to_neighbours_A": {"Ti": [2.01, 2.11, 2.14, 2.15, 2.2], "Al": [2.04]}, "guest_Voronoi_volume_A3": 9.6, "largest_move_of_the_host_A": 0.3, "guest_Bader_charge_e": -2.39, "segregation_energy_eV": -1.9}}, {"form": "interstitial, 0.7 Å from the plane, towards the Ti", "such_places_per_nm2": 0.93, "r²SCAN": {"nearest_site_of_the_clean_cell_A": 1.58, "guest_to_neighbours_A": {"Ti": [2.02, 2.09, 2.15, 2.15, 2.24], "Al": [2.06]}, "guest_Voronoi_volume_A3": 9.7, "largest_move_of_the_host_A": 0.51, "segregation_energy_eV": -1.87}}], "lowest_form": {"segregation_energy_eV": {"r²SCAN": -2.43, "PBEsol": -2.58, "RPBE": -2.31}, "agreement": "The methods agree on the sign. In r²SCAN, PBEsol and RPBE the interface binds the guest. They span 0.27 eV, or 10% of the largest."}, "cohesion": {"method": "The cell is parted between its two materials by 13 Å of vacuum, with a dipole correction, and relaxed. The change in the work of separation is the guest's energy on the faces less that in its lowest form at the interface (Rice and Wang's measure), so a positive one strengthens it and a negative one embrittles it. This is ideal brittle parting, with no plasticity, and it matters only as far as the guest gathers there. r²SCAN relaxed 8 of the potential's forms on the faces. The two materials stay joined at the cell's second interface.", "lab_check": "This sort missed its lab check, of the sign of a guest's effect on adhesion. With the guest in the lowest form that counted on either face, r²SCAN (in some cases r²SCAN+rVV10) had the right sign in 12 of 13 cases where it lowers a measured adhesion, and in 6 of 11 where it raises one (3 of 11 before we found values on oxides' faces unsound, and stopped counting them). With the guest kept on the wire's face those were 9 of 13 and 9 of 11. Most of the measurements are loose, and a bare face can be far more reactive than a real one.", "doubts": ["Some of these results are doubtful; see the notes after them."], "with_the_guest_on_the_face_of_the_wire": {"form": "added, 0.7 Å beyond the outermost plane of the face of CuAl2", "r²SCAN": {"guest_to_neighbours_A": {"Cu": [2.03], "Al": [2.05, 2.05, 2.05, 2.05]}, "largest_move_of_the_host_A": 0.46, "guest_Bader_charge_e": -2.73, "change_in_work_function_eV": 0.09, "segregation_energy_eV": -0.09}, "change_in_work_of_separation_eV_per_guest": {"r²SCAN": 2.33, "PBEsol": 2.46, "RPBE": 2.22}, "at_this_coverage": {"r²SCAN": {"J_m2": 0.35, "percent_of_the_clean_work": 10.5}}, "agreement": "The methods agree on the sign. In r²SCAN, PBEsol and RPBE it raises the work of this parting, which isn't the easiest. They span 0.24 eV, or 10% of the largest."}, "with_the_guest_on_the_face_of_the_other_material": {"form": "added, in the outermost plane of the face of Ti", "r²SCAN": {"guest_to_neighbours_A": {"Ti": [1.97, 2.04, 2.06, 2.13, 2.27]}, "largest_move_of_the_host_A": 0.47, "change_in_work_function_eV": -0.15, "segregation_energy_eV": -2.44}, "change_in_work_of_separation_eV_per_guest": {"r²SCAN": -0.02, "PBEsol": 0.18, "RPBE": 0.18}, "at_this_coverage": {"r²SCAN": {"J_m2": 0.0, "percent_of_the_clean_work": -0.1}}, "agreement": "In PBEsol and RPBE it raises the work of separation of the interface. In r²SCAN the value is within 0.05 eV of zero. They span 0.20 eV, or 111% of the largest."}, "notes_on_the_results": {"doubts": ["In r²SCAN, PBEsol and RPBE, on the faces, the cell without the guest is magnetic, and the guest can change its moments.", "The clean CuAl2 parts more easily within itself, so this isn't where the joint would break, and its own atoms may also gain by staying on the other face.", "So its faces are metastable, and the value of a guest that disturbs them is unsure by up to about 0.3 eV."]}}, "structure": {"about": "The lowest form at the interface, relaxed in r²SCAN, in Å, from the guest outwards. The interface is normal to z.", "cell": [[6.001, 6.001, 0.0], [-12.001, 6.001, 0.0], [-1.724, -0.366, 21.631]], "atoms": "C 0.00 0.00 0.00; Al -0.34 -0.12 -2.00; Ti 2.04 0.11 -0.21; Ti -0.62 1.97 -0.27; Ti 0.14 -1.99 0.68; Ti -2.05 -0.42 0.28; Ti 0.32 0.29 2.12; Al 0.75 -2.77 -1.97; Al -2.74 1.05 -1.94; Cu 1.75 -0.64 -3.09; Ti -2.28 0.72 2.72; Al 2.22 1.78 -2.25; Al -2.67 -1.72 -1.93; Ti 1.87 3.19 0.38; Ti -1.99 -2.08 2.44; Ti -0.53 2.86 2.43; Ti 2.85 -0.87 2.35; Ti 2.73 -2.65 0.17; Cu -1.00 2.25 -3.14; Ti 2.48 1.76 2.76; Ti -3.41 2.26 0.38; Al 0.48 3.87 -1.90; Ti 1.43 -3.09 2.83; Al 3.85 -1.49 -2.03; Ti 0.81 -4.54 0.14; Ti -0.06 -1.48 4.38; Ti -0.82 4.57 0.40; Al -0.25 -1.67 -4.37; Ti -4.77 0.15 -0.34; Al 0.84 1.36 -4.53; Ti 4.32 2.17 -0.40; Al -2.33 3.88 -1.76; Ti 4.84 -0.61 0.42; Ti -0.41 1.19 4.77; Al -2.17 0.23 -4.45; Cu -1.36 -3.62 -3.12; Ti -4.39 -0.88 2.31; Ti 2.10 0.00 4.95; Cu -4.37 -0.41 -3.19; Ti -2.99 4.03 2.32; Al 2.70 -4.66 -1.89; Ti -2.65 -1.17 4.92; Al 2.69 -2.68 -4.32; Al 3.77 0.32 -4.33; Ti 5.13 1.45 2.29; Ti 4.12 -3.30 2.45; Ti 1.16 3.35 4.66; Cu 1.75 -0.67 -5.57; Al -4.82 2.78 -2.16; Ti -3.69 2.17 4.33; Ti -5.47 1.58 2.21; Al 5.76 0.32 -2.06; Cu -1.24 2.33 -5.54; Al 2.66 3.39 -4.45; Al -0.38 4.45 -4.43; Al -3.21 3.28 -4.35; Ti -1.62 -3.69 4.89; Ti -1.54 3.60 4.99; Ti 5.41 -3.32 -0.20; Ti 3.20 -2.41 4.94; Al 0.77 -4.60 -4.36; Ti 4.76 -0.37 4.48; Cu 4.75 -3.60 -3.04; Al -0.32 0.26 -6.79; Ti 0.21 -0.22 6.91; Ti 0.87 -4.82 4.92; Ti 6.28 -1.79 2.48; Al -5.25 1.48 -4.51; Cu -4.32 -0.61 -5.58; Al -6.78 0.24 -2.06; Ti -5.13 0.02 4.93; Ti -2.46 0.76 6.67; Ti 1.13 -2.80 6.65; Al -2.24 -1.58 -6.77; Al 5.75 -1.61 -4.24; Al 0.76 -2.69 -6.78; Al 2.68 1.38 -6.77; Ti 2.32 1.94 6.85; Al 0.79 3.31 -6.77; Ti -6.99 -0.48 3.00; Al -3.33 1.43 -6.74; Cu 4.71 2.36 -5.56; Ti 7.58 -1.13 -0.23; Ti 3.49 -5.05 4.66; Al 3.78 -1.58 -6.75; Ti -4.07 4.76 4.85; Ti -1.62 -2.29 7.42; Ti -0.39 2.49 7.58; Cu 4.70 -3.60 -5.53; Ti 7.75 0.36 2.43; Cu 1.76 -0.69 -7.99; Ti 3.12 -0.96 7.58; Ti -8.21 0.69 0.64; Al -2.22 4.40 -6.73; Cu -1.25 2.34 -7.93; Ti -3.52 3.23 6.89; Ti -6.31 2.49 4.98; Ti -4.34 -1.34 7.10; Cu 7.83 -0.76 -3.01; Al 2.65 -4.57 -6.71; Al 5.70 0.32 -6.72; Ti 5.30 1.04 7.14; Ti 3.82 -3.83 7.16; Cu -4.31 -0.63 -7.95; Al -5.25 3.32 -6.70; Cu 0.60 -1.66 8.99; Al 0.75 1.35 -9.10; Ti 5.87 -1.69 6.94; Al -0.33 -1.59 -9.15; Al -6.38 0.34 -6.79; Al -1.40 -0.06 9.23; Al -8.28 0.39 -4.36; Al -2.28 0.32 -9.08; Ti -5.45 1.45 7.53; Al 1.24 0.75 9.36; Cu 7.74 -0.66 -5.48; Cu 4.75 2.33 -7.95; Cu -2.82 1.93 8.96; Al 3.82 0.28 -9.05; Cu 3.61 1.27 9.11; Cu 4.68 -3.59 -7.95; Ti -7.22 -0.44 6.78; Al 2.65 -2.74 -9.26; Al 2.68 3.35 -9.09; Al 1.79 -3.81 9.14; Al -3.32 3.19 -9.00; Al -0.36 4.38 -9.14; Al -2.29 4.29 9.12; Al -3.90 -2.67 9.38; Cu 1.76 -0.57 -10.41; Al -5.31 1.38 -9.14; Cu -1.32 2.33 -10.34; Al -4.21 0.18 9.81; Al -0.94 -3.15 10.19; Al -0.64 2.59 10.38; Al 2.73 -1.38 10.32; Cu -5.96 -1.20 8.98; Al 5.49 -0.31 9.37; Cu 4.68 -2.72 9.48; Al 5.81 -1.68 -9.12; Ti 8.07 -0.07 7.51; Cu 7.72 -0.64 -7.87; Al -4.81 3.44 9.48; Cu -4.36 -0.59 -10.33; Al 3.75 -5.64 -8.99; Cu 4.62 2.36 -10.33; Al 6.75 1.26 -9.34; Cu 4.80 -3.61 -10.41; Al -7.48 0.78 9.53; Cu 7.91 -0.90 -10.23; Cu 8.06 -0.12 10.19"}, "notes_on_the_results": {"doubts": ["In r²SCAN, at the interface, the cell without the guest is magnetic, which may be an artefact."]}, "run_times": ["relaxations with the learned potential PET-MAD, which propose the guest's sites, 3 runs (96 to 150 atoms): 206 to 409 s each on 16 vCPUs (AMD EPYC).", "r²SCAN relaxation, 16 runs (96 to 151 atoms): 84 to 1,668 s each on 8 vCPUs (AMD EPYC, Intel Xeon).", "r²SCAN single point, with a search for lower electronic states, in the DFT code, 2 runs (96 to 97 atoms): 355 to 375 s each on 8 vCPUs (AMD EPYC).", "PBEsol stresses of the perfect crystal, for its lattice, in the DFT code (6 atoms): 51 s on 16 vCPUs (AMD EPYC).", "PBEsol single point, with a search for lower electronic states, in the DFT code, 2 runs (96 to 97 atoms): 161 to 174 s each on 8 vCPUs (AMD EPYC).", "RPBE stresses of the perfect crystal, for its lattice, in the DFT code (6 atoms): 49 s on 16 vCPUs (AMD EPYC).", "RPBE single point, with a search for lower electronic states, in the DFT code, 2 runs (96 to 97 atoms): 190 to 208 s each on 8 vCPUs (AMD EPYC).", "r²SCAN single point, with a search for lower electronic states, in the DFT code (150 atoms): 2,812 s on 16 vCPUs (AMD EPYC).", "r²SCAN single point, with a search for lower electronic states, in the DFT code, 12 runs (150 to 151 atoms): 47 to 318 s each on one H200.", "PBEsol single point, with a search for lower electronic states, in the DFT code, 7 runs (150 to 151 atoms): 17 to 86 s each on one H200.", "RPBE single point, with a search for lower electronic states, in the DFT code, 7 runs (150 to 151 atoms): 33 to 141 s each on one H200.", "r²SCAN relaxation (150 atoms): 1,210 s on 16 vCPUs (AMD EPYC).", "r²SCAN relaxation, 18 runs (150 to 151 atoms): 31 to 102 s each on one H200."]}